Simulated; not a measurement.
{"property": "core-level binding energies and their shifts (XPS)", "surface": "hydroxylated anatase TiO₂(001), with 4.7 terminal OH per nm²", "species": "What this step leaves on the surface.", "step": "First ligand exchange, on hydroxylated anatase TiO₂(001), with 4.7 terminal OH per nm²: TiF₄ binds at O–H and loses F as HF", "equation": "O–H* + TiF₄ → O–TiF₃* + HF", "notation": "A star marks what is bound to the surface.", "molecules": ["TiF₄, titanium tetrafluoride", "HF, hydrogen fluoride"], "structure_from": "r²SCAN+rVV10 in our DFT code relaxed it, after a search with a learned potential. In that functional the step's energy is -0.34 eV, where a negative one is downhill. That doesn't show that the step occurs, and the product may have lower forms.", "series": ["Core levels after a step on several surfaces: TiF₄ binds at X–H and loses F as HF, changing the surface", "Core levels after a step on hydroxylated anatase TiO₂(001), with 4.7 terminal OH per nm²: TiL₄ binds at O–H and loses L as HL, changing the ligand L", "Core levels after a step on hydroxylated anatase TiO₂(001), with 4.7 terminal OH per nm²: TiF₄ loses one F after another, the first as it arrives from the gas, changing the number of ligands already lost"], "slab": "The slab was cut from the bulk crystal, with 4 trilayers, of which the lowest 2 are held. Split water has opened every third row of its Ti–O–Ti bridges, at places that were sought with the learned potential PET-MAD and ranked in r²SCAN+rVV10. Its back has the same ending, which is held too. Here its cell has 78 O, 37 Ti, 11 H and 3 F in all, on 1.28 nm², which makes 0.78 of the added species per nm². The spacing of the opened rows is this cell's, and the slab leaves out the real clean face's reconstruction. One OH in six gives no hydrogen bond.", "definition": "A binding energy is the energy that takes one electron out of that atom's core shell, with the other electrons relaxed and the nuclei held, as in the main line of an X-ray photoelectron spectrum (XPS). It counts from the clean face's vacuum level, with the substrate's own lines held where they are on the clean face, as spectra are aligned in practice. A measured spectrum counts from the sample's Fermi level, and so lies several eV lower, so it's the distances between the lines here, the substrate's included, that compare with one. A shift is this line less the other, so that a positive one is a higher binding energy. Its initial-state part is the change in the depth of the shell's Kohn–Sham level without a hole, and its final-state part is the rest, which is negative where the hole is better screened. Satellites, multiplets and vibrations are left out.", "method": "Plane-wave PAW DFT in VASP 6.6.1, in r²SCAN, HSE06 and PBEsol, all on that one structure, with a cutoff of 450 eV, real-space projectors, Gaussian smearing of 0.05 eV, a shifted 2×2 mesh, and the Coulomb kernel cut off across the vacuum. The PAW files are O, Ti_sv, H and F. Each energy is the difference of two self-consistent total energies, with and without the hole (ΔSCF). The hole is spherical and has no spin, and the rest of the core is frozen. The runs have no spin. The electron leaves the slab. Our own classical correction turns the thin slab, with a hole in every cell, into a thick solid with one hole. It treats the hole as a charge in a layered dielectric (after Komsa and Pasquarello, Phys. Rev. Lett. 110, 095505, 2013), whose permittivity is the slab's own answer to a field in r²SCAN. With a hole the bands' fillings are held, with few or no empty bands, so VASP's warnings of too few bands and of their order are expected. The energy is minimised until a step gains under 3 meV, or for at most 16 steps (twice, if those still gain over 30), in PBEsol from the ground state's orbitals, and then in each other functional from the last one's. That aims at the state which grows out of the ground state, though where the hole pulls an empty level down, electrons can drift into it. HSE06 took one point of that mesh, plus r²SCAN's change from there to the whole mesh. Charges are Bader's, from critic2, and count the hole's own. They're only a rough guide to a shift, since a hole makes its atom's basin swell, and the border between two atoms of one element moves easily. So a species' gain of Bader electrons overstates what the hole draws from the slab, most of all where its atom is bonded to the surface. A bond here is a distance within about 0.4 Å of the sum of two covalent radii.", "scale": "The calculation gives only differences, so each functional is made to match one measured line of each element, which no shift depends on: Ti 2p3/2 at 453.8 eV from the Fermi level in titanium (as given by the X-Ray Data Booklet), with HSE06 made to match r²SCAN on TiCl4 gas instead; F 1s at 694.31 eV in HF gas (as given by Beach, 1985); O 1s at 539.9 eV in H2O gas (as given by Ozaki et al., 2016). ", "known_errors": "Our lab check was on OH, water and small molecules on oxides, half of them on TiO₂. r²SCAN missed 14 measured shifts between two lines of one element in one sample by 0.30 eV on average, or 11% of their mean size (HSE06 by 0.31 eV and PBEsol by 0.29 eV), and by 1.1 at most, and had the right sign in 14 of the 14 of 0.2 eV or more. It missed 4 distances between lines of unlike elements by 0.34 eV on average, or 0.16% (HSE06 by 0.26 eV and PBEsol by 0.53 eV), and by 0.5 at most. That met our own marks. It had no case like this one, with such a species on this sort of substrate, so these values' errors may be larger. A transition metal's own line in a compound is less sure: r²SCAN missed 6 measured shifts of Ti, Cr, Fe and Co between gases by 0.45 eV on average, or 18% (HSE06 by 0.30 eV). The scale of Ti is set in a metallic crystal, and carries over to other materials less well. On such scales r²SCAN's binding energies of gases were off from measurements by -0.1 to +0.1 eV for Sn, -1.2 to -0.3 eV for Ti, -1.1 to -0.3 eV for Cr, +0.3 to +0.4 eV for Fe and +0.2 to +0.9 eV for Co (at most 0.3%), and no other element was tested. A distance between such a line and another element's has that error too, and shifts between like compounds should be surer. On the molecules by which we chose the PAW files, r²SCAN's shifts differed on average from those of all-electron PySCF, whose whole core relaxes, by 0.09 eV for Ti (3%; 3 molecules; 0.10 eV in the final-state part alone), 0.03 eV for F (3%; 8 molecules; 0.01 eV in the final-state part alone) and 0.03 eV for O (2%; 8 molecules; 0.05 eV in the final-state part alone). In tests on a few insulators and semiconductors, a line moved by 0.03 eV on average and 0.16 at most with the holes twice as far apart, at the same coverage (21 holes, in PBEsol); by 0.03 eV on average and 0.10 at most with a thicker slab (9 holes, in PBEsol); by 0.01 eV on average and 0.08 at most with a finer k-mesh (15 holes, in PBEsol); by 0.03 eV on average and 0.13 at most with a cutoff of 600 eV and exact projectors (9 holes, in r²SCAN). Between our thin slabs of one compound, the distance of the substrate's own lines from each other varies by up to about 0.4 eV (0.7 in SrTiO₃). No shift of a surface species from a free molecule was checked against measurements, and such a one also has the error of the face's vacuum level. The lines are for this coverage, and include the field of the species in the other cells. In three PBEsol tests outside metals, a quarter of the coverage moved a line by 0.14 to 0.37 eV, or 14 to 27% of the species' change to the vacuum level. A line also depends on its structure: bonds 0.02 Å shorter moved one molecule's Hf 4f by 0.22 eV.", "substrate": {"about": "Its own lines are of a hole on one atom near the clean slab's middle, which is only 5 Å under its outermost atoms, moved by their initial-state shifts to the mean of that element's atoms there.", "binding_energy_eV": {"Ti 2p3/2": {"r²SCAN": 463.5, "HSE06": 463.84, "PBEsol": 463.03}, "O 1s": {"r²SCAN": 535.65, "HSE06": 535.76, "PBEsol": 535.69}}, "standard_deviation_of_those_atoms'_levels_in_r²SCAN_eV": {"Ti": 0.06, "O": 0.12}, "electronic_permittivity_in_the_slab's_middle_in_r²SCAN": 5.6, "change_of_the_vacuum_level_from_the_clean_face's_in_r²SCAN_eV": 0.7}, "lines": [{"line": "Ti 2p3/2", "atom": "Ti1", "which_is": "Ti in F3Ti, bonded to 3 F, and to 2 O of the surface", "atoms_like_it_with_itself": 1, "bond_lengths_ang": {"F": [1.76, 1.76, 1.82], "surface O": [1.81, 2.17]}, "height_over_the_clean_face's_outermost_heavy_atom_ang": 1.3, "doubt": "Its energy was slow to settle, probably as electrons drifted into a level that the hole pulls down. So every functional's value may include some or all of that transfer, and a measured line may be split, or lie higher. ", "binding_energy_eV": {"r²SCAN": 464.12, "HSE06": 464.44, "PBEsol": 463.67}, "shifts": [{"from": "the substrate's own line", "eV": {"r²SCAN": 0.62, "HSE06": 0.6, "PBEsol": 0.64}, "initial-state_part_in_r²SCAN_eV": -0.49, "final-state_part_in_r²SCAN_eV": 1.11}, {"from": "free TiF4's Ti bonded to 4 F", "eV": {"r²SCAN": -3.25, "HSE06": -3.19, "PBEsol": -3.27}, "initial-state_part_in_r²SCAN_eV": -0.94, "final-state_part_in_r²SCAN_eV": -2.31}], "in_r²SCAN": {"bader_charge_without_and_with_the_hole_e": [2.39, 2.23], "species'_gain_of_bader_electrons_with_the_hole": 0.6, "correction_for_the_hole's_images_already_included_eV": 2.66}}, {"line": "F 1s", "atom": "F2", "which_is": "F in F3Ti, bonded to Ti", "atoms_like_it_with_itself": 3, "bond_lengths_ang": {"Ti": [1.76]}, "height_over_the_clean_face's_outermost_heavy_atom_ang": 2.1, "binding_energy_eV": {"r²SCAN": 690.04, "HSE06": 690.06, "PBEsol": 690.02}, "shifts": [{"from": "free TiF4's F bonded to Ti", "eV": {"r²SCAN": -2.78, "HSE06": -2.79, "PBEsol": -2.79}, "initial-state_part_in_r²SCAN_eV": -1.22, "final-state_part_in_r²SCAN_eV": -1.56}], "in_r²SCAN": {"bader_charge_without_and_with_the_hole_e": [-0.61, 0.06], "species'_gain_of_bader_electrons_with_the_hole": 0.25, "range_of_the_like_atoms'_initial-state_shifts_from_this_one_eV": [-0.24, 0.15], "correction_for_the_hole's_images_already_included_eV": 2.85}}, {"line": "O 1s", "atom": "O3", "which_is": "surface O bonded to H and Ti, and to Ti of the species", "atoms_like_it_with_itself": 1, "bond_lengths_ang": {"H": [0.99], "Ti": [1.87], "species Ti": [2.17]}, "hydrogen_bonds": ["donated to O, 1.84 Å from the H"], "height_over_the_clean_face's_outermost_heavy_atom_ang": -0.2, "binding_energy_eV": {"r²SCAN": 536.88, "HSE06": 536.97, "PBEsol": 536.82}, "shifts": [{"from": "the substrate's own line", "eV": {"r²SCAN": 1.23, "HSE06": 1.21, "PBEsol": 1.13}, "initial-state_part_in_r²SCAN_eV": 0.07, "final-state_part_in_r²SCAN_eV": 1.16}], "in_r²SCAN": {"bader_charge_without_and_with_the_hole_e": [-1.26, -0.82], "correction_for_the_hole's_images_already_included_eV": 2.47}}, {"line": "O 1s", "atom": "O4", "which_is": "surface O bonded to Ti, and to Ti of the species", "atoms_like_it_with_itself": 1, "bond_lengths_ang": {"Ti": [1.78], "species Ti": [1.81]}, "height_over_the_clean_face's_outermost_heavy_atom_ang": 0.0, "binding_energy_eV": {"r²SCAN": 535.78, "HSE06": 535.82, "PBEsol": 535.83}, "shifts": [{"from": "the substrate's own line", "eV": {"r²SCAN": 0.13, "HSE06": 0.06, "PBEsol": 0.14}, "initial-state_part_in_r²SCAN_eV": -0.31, "final-state_part_in_r²SCAN_eV": 0.44}], "in_r²SCAN": {"bader_charge_without_and_with_the_hole_e": [-1.07, -0.68], "correction_for_the_hole's_images_already_included_eV": 2.53}}], "agreement_of_the_functionals": {"shifts_whose_sign_they_agree_on": 4, "shifts_whose_sign_they_disagree_on": 0, "other_shifts_within_0.1_eV_of_zero_in_one_or_more": 1, "their_mean_span": "0.06 eV, or 4% of the shifts' mean size"}, "clean_face's_top_atoms'_binding_energies_in_r²SCAN_eV": ["O bonded to H and Ti, 0.1 Å deep: 536.17", "O bonded to H and Ti, 0.1 Å deep: 536.97", "Ti bonded to 5 O, 1.7 Å deep: 463.21", "O bonded to 2 Ti, 0.9 Å deep: 535.73", "O bonded to 3 Ti, 1.9 Å deep: 535.79", "O bonded to 3 Ti, 3.5 Å deep: 535.63"], "structure": {"about": "In Å, with z along the outward normal. The atoms with lines are numbered, and the rest of the species and the slab's nearest atoms follow.", "cell_ang": [[11.325, 0.0, 0.0], [0.0, 11.325, 0.0], [0.0, 0.0, 24.0]], "atoms": ["Ti1 0.00 0.00 0.00", "F2 -1.56 -0.31 0.75", "O3 -0.79 -1.34 -1.51", "O4 -0.09 1.21 -1.34", "F 0.73 1.00 1.26", "F 1.34 -1.24 -0.03", "H -1.77 -1.31 -1.43", "H 2.82 -1.43 -0.75", "Ti -0.21 2.19 -2.82", "Ti -0.24 -2.46 -2.90", "O -2.11 -2.50 -3.43", "O 3.57 -1.35 -1.38", "O 1.67 2.01 -3.30", "O -3.61 -1.32 -1.56", "O -0.25 3.90 -2.28", "O -2.12 1.90 -3.24", "O -0.16 -4.12 -2.25", "O 1.63 -2.13 -3.26", "H 3.72 0.19 -1.38", "H -3.87 -0.36 -1.41", "O -0.22 -2.04 -4.85", "O -0.23 1.77 -4.81"]}, "run_times": ["the ground state of a slab in VASP, in PBEsol and then r²SCAN, with its answer to a field (129 atoms): 1,955 s on 16 vCPUs (AMD EPYC).", "the ground state of a slab in VASP, in PBEsol and then r²SCAN and then HSE06 (129 atoms): 3,498 s on 16 vCPUs (Intel Xeon).", "a core hole of a slab in VASP, in PBEsol and then r²SCAN, 4 runs (129 atoms): 849 to 901 s each on 16 vCPUs (AMD EPYC, Intel Xeon).", "a core hole of a slab in VASP, in PBEsol and then r²SCAN and then HSE06, 4 runs (129 atoms): 1,916 to 3,884 s each on 16 vCPUs (AMD EPYC)."]}